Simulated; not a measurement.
{"material": "amorphous SiO₂/largely crystalline HfO₂ with an oxide layer of 50% Ho and 50% Lu", "family": "dipole layers between amorphous silica and largely crystalline hafnia", "design": {"dopant": "Lu", "codopant": "Ho", "share": 50}, "added_cations_1e14_per_cm2": {"Ho": 3.63, "Lu": 3.63}, "method": "Learned potentials made this structure. NEP89 quenched the two films, and PET-MAD relaxed them, and then, with every mass set to 25 u, melted the middle of the stack at 5000 K, held it at 3200 K for 4.5 ps, cooled it to 1400 K in 9 ps and then to 100 K, and relaxed it. r²SCAN in our DFT code at 500 eV (PAW, Γ point, dipole correction) then relaxed it for up to 12 steps, towards 0.12 eV/Å. Atoms tagged 0 stayed where the potentials put them, and those tagged 2 moved as one body. The undoped stacks' and crystalline oxides' values were calculated beforehand in our DFT code, with the same PAW files. A threshold shift is the vacuum step of a blank, which is the same stack with a layer of HfO₂, less this stack's. The learned potential is poor for open 4f shells, so it melted Y in place of Ho, and only the DFT relaxation tells the two apart. There Ho is trivalent, with its 4f electrons held in the core, so their levels are left out of the gap.", "check_against_measurements": "This method missed its check: for six elements, differences between mean shifts were 0.32 V off, where 0.25 was allowed and predicting no change gives 0.44. That supports a large change's direction, and not its size. The other quantities are unchecked. No measured shift was compared for Ho. No measured shift was compared for Lu.", "limits": "There is no silicon channel, gate metal or fixed charge, and the layer was put at the interface by hand. The potentials have no explicit long-range electrostatics. PET-MAD's energies favour large dipoles more than r²SCAN's do, so it probably exaggerates differences between layers. The slab's free faces can set its gap. The melt's height is fixed by an assumed volume for each oxide, which the added thickness mostly repeats.", "note": "This is one small glass. Its step scatters from glass to glass by 0.6 to 1.2 V, depending on the layer, so only the mean of many is a prediction. A state's shares are as our DFT code divides it among the atoms, and another division would give other shares.", "caution": "Some of these results are doubtful; see the notes after them.", "zero_of_the_shifts": "The blank only adds HfO₂ to HfO₂, which should shift nothing, yet its vacuum step lies 0.26 ± 0.05 V from that of the stack with no layer, for an unknown cause. So the zero of these shifts is unsure by about that much, and those from the blank were mostly more negative than the measured ones. This layer's mean shift is negative from the blank and positive from the stack with no layer, so the calculation doesn't show which way it moves a threshold.", "threshold_shift_of_all_cells_V": {"mean": -0.219, "standard_error": 0.072, "cells": 128, "mean_from_the_stack_with_no_layer": 0.046}, "r2SCAN": {"vacuum_step_hafnia_less_silica_eV": 0.237, "slab_gap_eV": 3.422, "highest_filled_state_shares": {"O": 0.95, "Si": 0.0, "Hf": 0.05, "Ho": 0.0, "Lu": 0.0}, "lowest_empty_state_shares": {"O": 0.67, "Si": 0.16, "Hf": 0.01, "Ho": 0.03, "Lu": 0.12}, "threshold_shift_V": -2.143, "largest_force_left_eV_per_angstrom": 0.069, "dopants": {"Ho": {"effective_coordination_number": 5.04, "oxygen_bond_angstrom": 2.245, "share_of_its_oxygens_on_Si": 0.3, "share_of_its_oxygens_on_Hf": 0.8}, "Lu": {"effective_coordination_number": 4.67, "oxygen_bond_angstrom": 2.194, "share_of_its_oxygens_on_Si": 0.68, "share_of_its_oxygens_on_Hf": 0.42}}, "Si_O_Si_bridges": 40, "oxygens_on_one_Si": 16, "O_O_bonds": 0}, "structure_from_the_learned_potentials": {"cell_angstrom": [10.5, 10.5, 29.0], "elements": "O O O O O Si O Si O O O O Si O Si O Si O Si O O O O Si O Si Si Si O Si O O O Si O Si Si O Si Si O O Si O O Si O Si O O O O O O O Si Si O O O O Si O O O O O O Si O O Si O Hf O O O O Hf Hf O O Hf O O Hf O O Hf O Hf O O O O O Hf O Hf O O O O O O O Hf O O O Hf Hf Hf O O Hf O Hf Hf O O O Hf Hf Hf O O O O O O Hf Hf Hf O O Hf O O O O O O Hf O Ho O O O Ho Lu O Lu O O Ho O Lu O O Ho O Lu O", "tags": "00010111010101100110000000010110111000000010110111001100010111111011110112222121121122112121222212112222122121122112121222111122211211121111121211111111111111111111", "positions_angstrom": [[1.98, 3.914, 7.878], [7.871, 2.614, 7.996], [5.545, 5.747, 6.5], [6.269, 8.779, 10.356], [4.013, 0.08, 5.92], [0.805, 5.78, 11.407], [3.612, 5.3, 10.391], [8.404, 6.732, 11.921], [9.98, 6.447, 5.118], [0.032, 5.711, 16.222], [4.756, 4.007, 8.267], [4.232, 1.587, 12.774], [0.583, 4.335, 8.607], [8.264, 7.147, 10.345], [3.259, 6.89, 10.93], [0.914, 9.46, 8.857], [7.845, 2.907, 6.381], [7.37, 5.461, 12.237], [4.826, 9.315, 9.69], [8.814, 4.104, 5.86], [8.344, 1.584, 5.545], [6.611, 7.559, 8.177], [1.002, 4.284, 5.464], [5.262, 9.753, 6.536], [1.362, 9.98, 6.344], [8.335, 0.04, 6.068], [10.143, 5.045, 5.958], [2.405, 2.345, 16.398], [5.351, 8.254, 5.912], [7.171, 3.919, 11.521], [8.651, 3.282, 15.383], [2.798, 0.661, 8.171], [7.096, 7.05, 18.185], [1.212, 9.376, 13.021], [5.568, 3.736, 10.893], [9.176, 7.733, 5.756], [5.084, 4.227, 6.698], [10.095, 8.07, 7.053], [2.203, 3.553, 6.29], [0.196, 9.522, 7.409], [6.27, 3.27, 6.13], [4.989, 9.603, 8.123], [3.432, 0.647, 11.774], [9.394, 0.018, 7.323], [8.958, 1.199, 10.228], [5.004, 4.747, 9.7], [2.123, 1.965, 5.985], [2.382, 6.525, 13.603], [5.266, 7.776, 15.454], [5.997, 5.98, 9.891], [6.756, 10.362, 6.407], [8.835, 9.25, 5.139], [0.037, 9.747, 11.959], [3.635, 6.872, 12.522], [10.26, 2.956, 8.78], [2.582, 0.539, 6.572], [6.294, 7.138, 6.63], [3.908, 7.982, 9.961], [7.734, 7.048, 5.949], [7.462, 2.994, 12.733], [8.144, 3.787, 10.237], [4.813, 3.468, 15.154], [9.883, 6.11, 12.049], [1.653, 7.009, 10.775], [4.392, 0.064, 10.579], [10.331, 5.324, 7.561], [5.377, 4.638, 16.13], [0.72, 4.755, 10.159], [8.744, 2.534, 9.362], [1.898, 0.814, 16.68], [3.7, 4.014, 5.882], [6.808, 7.372, 9.714], [4.601, 4.259, 13.755], [1.837, 7.429, 22.354], [5.335, 0.746, 23.882], [0.087, 1.06, 22.056], [5.334, 3.554, 23.82], [1.99, 7.55, 20.185], [8.838, 2.179, 22.349], [1.854, 1.067, 18.787], [1.393, 4.972, 18.879], [1.835, 0.747, 23.877], [1.843, 6.433, 17.139], [4.73, 8.307, 17.976], [5.338, 8.807, 23.828], [5.338, 7.43, 22.359], [2.186, 8.379, 16.819], [5.408, 9.957, 20.193], [3.588, 10.095, 23.453], [7.562, 10.235, 19.037], [0.089, 10.097, 23.452], [2.929, 2.762, 17.886], [3.586, 1.061, 22.062], [8.837, 5.994, 23.879], [5.332, 5.993, 23.882], [7.091, 8.838, 21.877], [7.495, 1.238, 15.54], [0.087, 6.313, 22.06], [10.453, 3.805, 19.704], [5.25, 7.425, 20.304], [1.835, 5.993, 23.875], [3.586, 6.314, 22.059], [1.833, 3.554, 23.815], [7.086, 6.314, 22.067], [5.102, 2.437, 20.043], [3.58, 3.583, 21.865], [0.084, 4.843, 23.444], [2.03, 10.017, 19.993], [0.086, 8.834, 21.874], [9.24, 0.837, 16.49], [0.338, 8.631, 19.774], [3.583, 4.843, 23.446], [5.336, 2.179, 22.353], [3.71, 2.342, 15.466], [6.155, 2.601, 14.952], [7.088, 10.096, 23.458], [0.131, 7.506, 18.083], [1.836, 2.178, 22.346], [6.945, 8.456, 19.772], [1.84, 8.805, 23.823], [8.836, 3.555, 23.818], [0.082, 3.584, 21.861], [5.447, 6.555, 16.991], [3.76, 8.862, 19.734], [8.847, 1.164, 18.484], [7.956, 0.041, 13.92], [7.085, 3.588, 21.867], [7.087, 1.064, 22.068], [8.838, 8.806, 23.831], [3.687, 5.82, 17.858], [0.998, 10.094, 14.412], [7.085, 4.844, 23.451], [10.098, 3.783, 16.57], [5.669, 0.99, 18.923], [8.891, 7.871, 20.198], [8.842, 0.748, 23.879], [8.903, 6.678, 17.239], [9.01, 2.31, 20.154], [2.647, 9.841, 12.339], [0.122, 2.471, 18.136], [9.22, 4.719, 18.264], [3.596, 8.837, 21.872], [8.924, 8.42, 16.183], [8.838, 7.433, 22.359], [6.204, 10.262, 15.961], [1.137, 0.912, 9.531], [7.088, 1.848, 17.653], [7.558, 6.226, 15.688], [8.05, 8.022, 12.801], [0.258, 9.637, 16.338], [7.215, 4.465, 14.466], [0.012, 10.34, 18.624], [8.554, 10.197, 11.975], [2.587, 6.168, 15.13], [1.726, 2.537, 20.198], [4.071, 9.527, 16.325], [1.32, 3.289, 15.721], [3.572, 3.475, 12.174], [3.861, 0.256, 18.298], [2.386, 1.756, 11.111], [3.39, 4.142, 19.534], [1.752, 5.183, 12.65], [7.261, 8.554, 14.9], [1.343, 7.754, 13.363]]}, "structure_after_r2SCAN": {"cell_angstrom": [10.5, 10.5, 29.0], "elements": "O O O O O Si O Si O O O O Si O Si O Si O Si O O O O Si O Si Si Si O Si O O O Si O Si Si O Si Si O O Si O O Si O Si O O O O O O O Si Si O O O O Si O O O O O O Si O O Si O Hf O O O O Hf Hf O O Hf O O Hf O O Hf O Hf O O O O O Hf O Hf O O O O O O O Hf O O O Hf Hf Hf O O Hf O Hf Hf O O O Hf Hf Hf O O O O O O Hf Hf Hf O O Hf O O O O O O Hf O Ho O O O Ho Lu O Lu O O Ho O Lu O O Ho O Lu O", "tags": "00010111010101100110000000010110111000000010110111001100010111111011110112222121121122112121222212112222122121122112121222111122211211121111121211111111111111111111", "positions_angstrom": [[1.98, 3.914, 7.878], [7.871, 2.614, 7.996], [5.545, 5.747, 6.5], [6.326, 8.753, 10.346], [4.013, 0.08, 5.92], [0.876, 5.804, 11.378], [3.659, 5.317, 10.36], [8.496, 6.773, 11.837], [9.98, 6.447, 5.118], [0.282, 5.865, 16.072], [4.756, 4.007, 8.267], [4.367, 1.607, 12.716], [0.583, 4.335, 8.607], [8.35, 7.139, 10.248], [3.308, 6.907, 10.871], [0.914, 9.46, 8.857], [7.845, 2.907, 6.381], [7.426, 5.546, 12.154], [4.894, 9.311, 9.683], [8.814, 4.104, 5.86], [8.344, 1.584, 5.545], [6.611, 7.559, 8.177], [1.002, 4.284, 5.464], [5.262, 9.753, 6.536], [1.362, 9.98, 6.344], [8.335, 0.04, 6.068], [10.143, 5.045, 5.958], [2.621, 2.466, 16.196], [5.351, 8.254, 5.912], [7.228, 3.981, 11.487], [8.908, 3.419, 15.234], [2.798, 0.661, 8.171], [7.346, 7.178, 18.036], [1.337, 9.454, 12.902], [5.632, 3.74, 10.871], [9.176, 7.733, 5.756], [5.084, 4.227, 6.698], [10.095, 8.07, 7.053], [2.203, 3.553, 6.29], [0.196, 9.522, 7.409], [6.27, 3.27, 6.13], [4.989, 9.603, 8.123], [3.565, 0.672, 11.72], [9.394, 0.018, 7.323], [8.99, 1.217, 10.188], [5.044, 4.745, 9.693], [2.123, 1.965, 5.985], [2.486, 6.616, 13.536], [5.475, 7.909, 15.322], [6.061, 5.96, 9.869], [6.756, 10.362, 6.407], [8.835, 9.25, 5.139], [0.244, 9.854, 11.745], [3.717, 6.947, 12.444], [10.26, 2.956, 8.78], [2.582, 0.539, 6.572], [6.294, 7.138, 6.63], [3.955, 7.994, 9.903], [7.734, 7.048, 5.949], [7.623, 3.085, 12.682], [8.181, 3.841, 10.182], [5.043, 3.6, 15.038], [9.956, 6.132, 12.022], [1.703, 7.022, 10.702], [4.532, 0.099, 10.536], [10.331, 5.324, 7.561], [5.599, 4.79, 15.992], [0.75, 4.757, 10.152], [8.756, 2.561, 9.348], [2.132, 0.935, 16.482], [3.7, 4.014, 5.882], [6.86, 7.354, 9.698], [4.804, 4.345, 13.616], [2.112, 7.591, 22.157], [5.61, 0.908, 23.685], [0.362, 1.222, 21.858], [5.609, 3.715, 23.623], [2.26, 7.713, 19.967], [9.113, 2.341, 22.152], [2.106, 1.216, 18.594], [1.646, 5.114, 18.681], [2.11, 0.908, 23.68], [2.084, 6.585, 17.047], [5.014, 8.485, 17.808], [5.614, 8.968, 23.631], [5.613, 7.592, 22.161], [2.461, 8.532, 16.66], [5.673, 10.138, 20.004], [3.863, 10.257, 23.256], [7.829, 10.382, 18.834], [0.364, 10.259, 23.254], [3.15, 2.918, 17.67], [3.862, 1.223, 21.865], [9.112, 6.156, 23.682], [5.607, 6.155, 23.684], [7.366, 9.0, 21.68], [7.748, 1.364, 15.403], [0.362, 6.475, 21.863], [10.713, 3.948, 19.523], [5.518, 7.602, 20.114], [2.11, 6.155, 23.678], [3.862, 6.475, 21.862], [2.108, 3.716, 23.617], [7.361, 6.476, 21.869], [5.334, 2.595, 19.793], [3.855, 3.745, 21.667], [0.359, 5.004, 23.247], [2.294, 10.188, 19.819], [0.362, 8.996, 21.676], [9.498, 0.945, 16.315], [0.605, 8.8, 19.601], [3.858, 5.005, 23.249], [5.611, 2.341, 22.156], [3.934, 2.465, 15.279], [6.384, 2.733, 14.885], [7.363, 10.258, 23.261], [0.39, 7.684, 17.898], [2.111, 2.34, 22.149], [7.212, 8.622, 19.596], [2.115, 8.966, 23.626], [9.111, 3.717, 23.621], [0.357, 3.746, 21.664], [5.678, 6.714, 16.879], [4.021, 9.025, 19.563], [9.106, 1.309, 18.301], [8.156, 0.115, 13.792], [7.36, 3.749, 21.67], [7.362, 1.226, 21.871], [9.114, 8.968, 23.634], [3.948, 5.988, 17.751], [1.045, 10.221, 14.241], [7.36, 5.006, 23.254], [10.362, 3.94, 16.397], [5.919, 1.134, 18.706], [9.165, 8.026, 19.995], [9.117, 0.909, 23.682], [9.159, 6.82, 17.111], [9.288, 2.459, 19.964], [2.812, 9.848, 12.274], [0.381, 2.62, 17.941], [9.477, 4.87, 18.099], [3.871, 8.999, 21.675], [9.163, 8.566, 16.06], [9.113, 7.594, 22.162], [6.456, 10.396, 15.86], [1.148, 0.873, 9.604], [7.37, 2.014, 17.47], [7.806, 6.388, 15.55], [8.202, 8.1, 12.678], [0.492, 9.747, 16.222], [7.435, 4.606, 14.406], [0.274, 10.494, 18.45], [8.704, 10.22, 11.878], [2.781, 6.267, 15.038], [2.003, 2.699, 19.996], [4.322, 9.664, 16.182], [1.542, 3.396, 15.485], [3.632, 3.493, 12.191], [4.107, 0.41, 18.099], [2.489, 1.75, 11.071], [3.651, 4.25, 19.346], [1.833, 5.257, 12.623], [7.481, 8.665, 14.813], [1.43, 7.835, 13.282]]}, "notes_on_the_results": {"known_limit": "Where our DFT code holds a lanthanide's 4f shell in the core, it uses pslibrary's PAW files with an added f projector. That projector was set by agreement with VASP, so a repeat in VASP isn't wholly independent. "}, "run_times": ["melt and quench of 2 cells with the learned potential PET-MAD, 64 runs (164 atoms): 3,390 to 8,119 s each on 4 vCPUs (AMD EPYC).", "r²SCAN relaxation in our DFT code, 128 runs (164 atoms): 139 to 1,400 s each on 16 vCPUs (AMD EPYC, Intel Xeon).", "HSE06 single point in our DFT code, 4 runs (164 atoms): 642 to 1,086 s each on 16 vCPUs (AMD EPYC, Intel Xeon)."]}